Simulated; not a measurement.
{"formula": "PrGdV2O8", "space_group": "I-4m2", "property": "refractive index and optical absorption", "method": {"name": "r²SCAN by independent particles, moved to HSE06's gap, without excitons, local fields, phonons or spin–orbit coupling", "program": "our DFT code", "known_error": "We have no test on magnets or with 4f electrons held in the core, and in our tests on 54 other crystals with direct gaps over 1.2 eV, it missed the refractive index measured below the gap by 3% on average."}, "notes": ["In a magnet one shift for all transitions is crude, and those within an ion's own shell, which colour many such crystals, are missing. The 4f electrons of Pr are held in the core, so every transition from or to them is missing, and the real crystal can absorb light below these onsets. r²SCAN misplaces the f levels of Gd, so the transitions from or to them are unreliable.", "Spin–orbit coupling, which is left out, may lower the onsets.", "The onsets share the error of HSE06's gap. In our tests on 35 oxides of early transition metals to which it gave over 4 eV, HSE06's gap was always wider than the measured one, mostly an edge of absorption, by 1.0 eV on average.", "The remaining notes are on the crystal's structure and ground state.", "Pr is calculated as trivalent, with its 4f electrons held in the core, so their moment and levels are left out. Its PAW file is pslibrary's, regenerated with an added f projector that was set by agreement with VASP.", "Pr's filled 4f level can really lie above the anions' bands, and narrow the gap greatly.", "The gap in r²SCAN is usually too narrow, unless a real 4f level lies inside it.", "r²SCAN can choose the wrong magnetic order, or give one to a crystal that really has none."], "caution": "The crystal's structure or ground state is in some doubt; see the notes after the results.", "structure": {"cell": {"a": 7.319, "c": 6.407}, "sites": [["Pr", "2a", 0, 0, 0], ["Gd", "2c", 0, 0.5, 0.25], ["V", "2b", 0, 0, 0.5], ["V", "2d", 0, 0.5, 0.75], ["O", "8i", 0.1829, 0, 0.6666], ["O", "8i", 0.3225, 0, 0.0772]], "relaxed_in": "r²SCAN", "starting_structure": "a guess, made by putting other elements into another crystal's structure, and relaxing or resizing it with learned potentials"}, "values": {"refractive_index_at_long_wavelengths": 2.02, "electronic_permittivity": 4.09, "refractive_index_at_589_nm": 2.07, "refractive_index_at_589_nm_by_polarisation": {"across c": 2.01, "along c": 2.19}, "birefringence_at_long_wavelengths": 0.161, "birefringence_at_589_nm": 0.175, "abbe_number": 28, "onset_of_direct_absorption_at_1_per_μm_eV": 4.79, "onset_above_band_gap_eV": 0.3, "onset_of_direct_absorption_at_10_per_μm_eV": 5.21, "direct_absorption_at_589_nm_per_μm": 0, "efficiency_of_an_ideal_solar_cell_0.5_μm_thick_by_direct_absorption_percent": 0.0}, "ground_state": {"method": "r²SCAN", "program": "our DFT code", "energy_above_hull_meV_per_atom": 6, "magnetic_order_without_the_4f_moments_of_Pr": "ferromagnetic", "kind_of_order_is_decided_in_this_method": false}, "notes_on_the_results": {"notes": ["Every transition is moved up by 1.14 eV, which makes the least direct gap 4.49 eV, as in HSE06. That is also its band gap.", "The transition across r²SCAN's least direct gap, at Γ, is forbidden or nearly so: its Kane energy 2|p|²/m is under 0.01 eV. The first transition at that point whose mean Kane energy is 1 eV or more lies 0.39 eV higher.", "Some polarisation reaches 1 per μm at 4.74 eV, and at 4.84 eV all of them do, a spread of 0.10 eV. By axis, it is first reached at 4.74 eV across c and 4.84 eV along c.", "Up to 11 eV, the mean ε₂, smoothed by 0.1 eV, has peaks of 5.9 at 5.6 eV, 4.0 at 6.3 eV, 6.0 at 7.9 eV and 5.0 at 10.1 eV.", "The remaining notes are on the crystal's structure and ground state.", "The magnetic order is undecided, since the lowest states are too close to rank with confidence."]}, "run_times": {"this_property": ["Our DFT code, HSE06 single point with band energies (12 atoms, 3×3×3 k-mesh, bands at 4 k-points, spin-polarised): 42 s on 16 vCPUs (AMD EPYC).", "Our DFT code, r²SCAN single point with independent-particle optics (12 atoms, 256 k-points, 119 bands, k·p interpolation between the k-points, spin-polarised): 2.8 min on 4 vCPUs (Intel Xeon).", "Our DFT code, r²SCAN single point with independent-particle optics (12 atoms, 256 k-points, 1 k-point for the optics, 47 empty bands, spin-polarised): 2.2 min on 4 vCPUs (Intel Xeon).", "Together these used 31 vCPU-minutes."]}}